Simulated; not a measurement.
{"formula": "PdRuO4", "space_group": "P2_1/c", "property": "orbital make-up of the electronic states", "method": {"name": "r²SCAN, with Löwdin's projections of the states", "program": "our DFT code", "known_error": "In our tests on 61 crystals, our DFT code and VASP agreed within 0.05 eV on a centre and 1 point on a share nine times in ten, but another choice of orbitals often changes a share by 10 to 60% of itself, and typically moves a centre by 0.1 eV, or by 0.3 for an early metal's d and 0.7 for a metal's p."}, "notes": ["Our DFT code projects the states on free atoms' orbitals, made orthogonal by Löwdin's method, and our own script averages over energy, so counts and shares are approximate.", "A shell's centre is the mean energy of the middle 80% of its filled states, over all its element's atoms, and its marks are the means around their 10% and 90% points. Its count includes its share of the bonds, so a formally empty shell has one too.", "What a shell has below the lowest energy that is counted, as in the 2s bands of N, O and F, is left out, so its count can be short.", "Energies are from the valence-band top, and states are counted down to −12 eV. A shell may have gaps between its marks, so its centre is a mean and needn't be a level. Weight in a distant band can pull a mark far out, and the centre too.", "The shares of the highest filled and the lowest empty state are means over any states that are degenerate with them. Those within 0.3 eV can differ, since a flatter band nearby can outweigh that state.", "The rest of the states lies in shells that aren't named, such as most elements' outer s, or in no orbital, as between the atoms. Most metals' empty p shells aren't projected on, so their neighbours' counts and shares take in part of that weight.", "The remaining notes are on the crystal's structure and ground state.", "r²SCAN can choose the wrong magnetic order, or give one to a crystal that really has none."], "caution": "The crystal's structure or ground state is in some doubt; see the notes after the results.", "values": {"filled_shells": {"Pd 4d": {"electrons_per_atom": 7.9, "centre_eV": -4.35, "lower_mark_eV": -7.3, "upper_mark_eV": -1.5}, "Ru 4d": {"electrons_per_atom": 5.8, "centre_eV": -3.5, "lower_mark_eV": -7.3, "upper_mark_eV": -0.3}, "O 2p": {"electrons_per_atom": 4.8, "centre_eV": -4.36, "lower_mark_eV": -7.3, "upper_mark_eV": -1.3}}, "shares_within_0.3_eV_of_the_valence_band_top_percent": {"Ru 4d": 45, "O 2p": 43, "Pd 4d": 9, "the rest": 3}, "shares_within_0.3_eV_of_the_conduction_band_bottom_percent": {"Pd 4d": 33, "O 2p": 31, "Ru 4d": 25, "the rest": 11}, "shares_of_the_highest_filled_state_percent": {"Ru 4d": 68, "O 2p": 25, "Pd 4d": 3, "the rest": 4}, "shares_of_the_lowest_empty_state_percent": {"O 2p": 39, "Ru 4d": 30, "Pd 4d": 24, "the rest": 7}}, "structure": {"cell": {"a": 5.431, "b": 4.595, "c": 5.448, "beta": 110.72}, "sites": [["Pd", "2a", 0, 0, 0], ["Ru", "2d", 0.5, 0, 0.5], ["O", "4e", 0.1487, 0.1684, 0.3598], ["O", "4e", 0.3589, 0.6865, 0.652]], "relaxed_in": "r²SCAN", "starting_structure": "a calculated one from the Alexandria database"}, "ground_state": {"method": "r²SCAN", "program": "our DFT code", "energy_above_hull_meV_per_atom": 0, "magnetic_order": "antiferromagnetic"}, "notes_on_the_results": {"notes": ["The remaining notes are on the crystal's structure and ground state.", "Without a U, the gap in r²SCAN of a compound with moments on an open d shell can be several times too narrow.", "The ground state leaves out spin–orbit coupling, which is strong on Ru, and can change or remove the moments, and with them the order and any gap."]}, "run_times": {"this_property": ["Our DFT code, r²SCAN single point with density of states (24 atoms, 126 k-points, 792-point k-mesh for the density of states, spin-polarised): 43 s on 16 vCPUs (AMD EPYC)."]}}